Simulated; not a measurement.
{"material": "amorphous Zn₇₈In₁₄Sn₈ oxide", "nominal_atomic_percent": {"In": 6.51, "O": 53.49, "Sn": 3.72, "Zn": 36.28}, "how_its_cells_were_made": "The learned potential PET-MAD-S 1.6 cooled 6 melts of about 100 atoms (starting temperature 2400 to 2600 K) at 52 to 170 K/ps, with its pressure corrected to DFT's, to 45% of their starting temperature, and then to 300 K in a few ps. VASP, in r²SCAN+rVV10 without spin, then relaxed each glass's atoms and volume at 0 K. Springs kept the hot anions from pairing. So fast a quench leaves more disorder than a real glass has, and the composition may really crystallise or unmix.", "cell": "Number 2 of 6. One cell's values scatter about the glass's.", "atoms_in_the_cell": {"In": 6, "O": 53, "Sn": 4, "Zn": 36}, "structure": {"method": "A learned potential's quench, last relaxed in r²SCAN+rVV10 by our DFT code.", "cubic_cell_side_angstrom": 10.8, "positions_angstrom": {"In": [[9.8, 7.59, 4.28], [8.96, 5.28, 8.87], [9.28, 2.95, 0.48], [1.5, 3.71, 10.49], [8.88, 0.08, 9.49], [8.57, 10.53, 2.3]], "O": [[1.09, 7.87, 8.63], [1.55, 5.44, 6.37], [9.92, 7.69, 2.15], [0.12, 4.25, 1.33], [8.55, 7.2, 9.64], [4.41, 0.89, 7.23], [0.36, 8.48, 5.58], [8.3, 9.1, 4.05], [7.8, 1.11, 3.66], [5.72, 10.22, 4.81], [0.06, 5.56, 3.92], [5.66, 3.64, 1.51], [9.48, 3.5, 5.37], [8.28, 1.05, 0.53], [9.57, 1.69, 8.38], [4.01, 8.51, 9.57], [4.23, 9.01, 1.97], [9.85, 9.45, 10.8], [6.56, 4.1, 4.24], [7.14, 1.29, 6.51], [9.58, 6.41, 7.05], [8.5, 3.44, 2.44], [3.54, 5.16, 3.68], [2.81, 5.24, 9.54], [5.61, 1.0, 1.94], [5.28, 7.42, 4.19], [7.16, 6.51, 1.75], [7.53, 4.5, 7.44], [0.13, 4.88, 9.28], [9.78, 0.44, 5.6], [1.0, 2.2, 3.26], [1.45, 10.66, 7.85], [10.62, 10.46, 2.6], [1.87, 10.35, 0.84], [1.36, 7.28, 0.76], [0.28, 1.92, 10.7], [2.19, 0.17, 4.67], [6.81, 10.4, 9.29], [5.76, 5.85, 9.6], [4.41, 4.45, 6.86], [2.14, 2.74, 8.59], [6.36, 8.07, 7.19], [7.1, 9.34, 1.44], [3.3, 8.89, 6.44], [5.45, 2.67, 9.21], [9.25, 9.41, 7.94], [4.58, 2.37, 4.22], [2.88, 2.82, 1.08], [7.97, 4.2, 10.33], [4.14, 6.06, 1.19], [2.15, 7.59, 3.55], [8.15, 6.33, 4.48], [4.37, 0.53, 10.31]], "Sn": [[0.5, 9.02, 1.34], [6.59, 2.51, 2.96], [3.94, 7.2, 2.76], [5.77, 4.38, 8.31]], "Zn": [[3.61, 9.75, 0.31], [3.66, 1.63, 8.87], [2.87, 0.13, 6.48], [4.75, 4.3, 4.95], [2.15, 8.99, 4.83], [6.5, 5.15, 0.49], [5.39, 1.19, 5.56], [4.05, 6.63, 10.15], [0.26, 0.65, 4.25], [1.3, 1.3, 1.46], [6.22, 1.1, 8.18], [8.99, 2.01, 6.54], [7.87, 5.19, 2.93], [0.65, 1.46, 8.72], [5.71, 8.88, 8.74], [6.35, 0.06, 0.33], [1.91, 5.79, 4.46], [10.36, 3.6, 3.37], [5.42, 10.12, 2.95], [4.69, 2.17, 0.51], [10.14, 8.25, 9.28], [10.67, 10.04, 6.8], [2.82, 1.86, 3.81], [0.19, 6.05, 1.86], [3.78, 4.3, 1.95], [2.6, 4.48, 7.71], [2.61, 9.02, 8.3], [7.01, 7.75, 3.43], [7.79, 10.63, 5.22], [0.68, 7.12, 6.94], [5.14, 8.59, 5.78], [8.13, 7.82, 0.65], [10.54, 4.88, 6.0], [7.87, 4.73, 5.58], [1.24, 6.39, 9.85], [8.18, 7.81, 7.44]]}}, "density": {"method": "The volume that VASP's r²SCAN+rVV10 gave after the learned potential's quench.", "known_error": "It was 4% from the measured density (root mean square) in 45 oxide glasses and dense films.", "g_per_cm3": 5.75}, "thermal_conductivity": {"method": "Calculated by the harmonic theory of Allen and Feldman, in r²SCAN+rVV10 without spin, by our plane-wave PAW DFT code. That relaxed the cell's atoms again at its volume, to 0.003 eV/Å, and found its force constants by perturbation theory, at 500 eV and Γ. They were interpolated to 4×4×4 wavevectors, with the long-ranged forces of the Born charges. A mode's diffusivity sums its couplings to the others by the heat flux, and we gave that sum's delta function a Gaussian's standard deviation of 0.91 meV, which is four spacings of the lower half of the modes. The modes have Bose–Einstein statistics, and the structure is frozen at every temperature. Anharmonicity, the long free paths of sound waves, any electrons' heat and a film's interfaces are left out.", "known_error": "It usually reads low, and it failed its check on films. For about 55 bulk oxide glasses at room temperature, it gave a median 0.8 of the measured value, and 0.65 to 1.1 for eight in ten. About a quarter of those were measured as diffusivities, which we multiplied by our own heat capacities. For 19 oxide and nitride films the median was 0.8 too, but that range was 0.5 to 1.6, and it predicted the changes between one laboratory's films no better than assuming none. In–Zn and In–Ga–Zn oxides read 0.45 to 0.75, and no oxide of Hf or Zr could be checked. Other temperatures are nearly unchecked, and the cold values can be much lower still, as Si₃N₄'s was at 100 K.", "at_300_k_w_per_m_k": 0.735, "along_x_y_and_z_at_300_k_w_per_m_k": [0.75, 0.716, 0.738], "by_temperature_w_per_m_k": {"100 K": 0.45, "150 K": 0.568, "200 K": 0.646, "250 K": 0.699, "300 K": 0.735, "400 K": 0.778, "500 K": 0.801, "600 K": 0.815}}, "dielectric_response": {"method": "Perturbation theory in r²SCAN+rVV10 by our DFT code, on a shifted 2×2×2 mesh, with the ions' part from the harmonic modes at Γ. One soft mode can dominate that part in a cell.", "known_error": "These weren't themselves checked against measurements. In 356 oxide cells both constants were a median 2% above those of a method in VASP, whose static constant erred by about 25% against measured oxides. That one was 1.6 to 1.8 times too high for five of nine films with much La or Zr, and only 0.4 to 0.6 of the four highest measured constants, those of Nb₂O₅, SrTa₂O₆, LaLuO₃ and a bismuth borate.", "electronic_dielectric_constant": 4.31, "static_dielectric_constant": 13.3, "mean_born_charges_e": {"In": 3.14, "O": -2.06, "Sn": 3.72, "Zn": 2.09}}, "notes_on_the_results": {"remarks": ["2 of the 6 melts showed Bragg peaks at first, and ended amorphous only when cooled again, faster."]}, "run_times": ["r²SCAN+rVV10 relaxation, perturbation theory with a field and Allen–Feldman sums in our DFT code (99 atoms): 640 s on 16 vCPUs (AMD EPYC)."]}